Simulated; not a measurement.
{"formula": "C6H5Ag2BrO5S", "space_group": "P2_1/c", "property": "orbital make-up of the electronic states", "method": {"name": "r²SCAN+rVV10, with Löwdin's projections of the states", "program": "our DFT code", "known_error": "In our tests on 61 crystals, our DFT code and VASP agreed within 0.05 eV on a centre and 1 point on a share nine times in ten, but another choice of orbitals often changes a share by 10 to 60% of itself, and typically moves a centre by 0.1 eV, or by 0.3 for an early metal's d and 0.7 for a metal's p."}, "notes": ["Our DFT code projects the states on free atoms' orbitals, made orthogonal by Löwdin's method, and our own script averages over energy, so counts and shares are approximate.", "A shell's centre is the mean energy of the middle 80% of its filled states, over all its element's atoms, and its marks are the means around their 10% and 90% points. Its count includes its share of the bonds, so a formally empty shell has one too.", "Energies are from the valence-band top, and states are counted down to −12 eV. A shell may have gaps between its marks, so its centre is a mean and needn't be a level. Weight in a distant band can pull a mark far out, and the centre too.", "The shares of the highest filled and the lowest empty state are means over any states that are degenerate with them. Those within 0.3 eV can differ, since a flatter band nearby can outweigh that state.", "The rest of the states lies in shells that aren't named, such as most elements' outer s, or in no orbital, as between the atoms. Most metals' empty p shells aren't projected on, so their neighbours' counts and shares take in part of that weight.", "These states are calculated without spin–orbit coupling, which would split Br 4p.", "The remaining notes are on the crystal's structure and ground state.", "r²SCAN+rVV10 puts Cu's and Ag's filled d levels too high, so such a compound's gap is typically 0.6 to 1.1 eV too narrow, and can close."], "caution": "Some of these results are doubtful; see the notes after them.", "structure": {"cell": {"a": 9.559, "b": 10.936, "c": 9.271, "beta": 102.21}, "sites": [["Ag", "4e", 0.0666, 0.1373, 0.4508], ["Ag", "4e", 0.2558, 0.6135, 0.891], ["H", "4e", 0.0052, 0.6958, 0.3659], ["H", "4e", 0.1336, 0.6623, 0.6243], ["H", "4e", 0.3721, 0.0339, 0.0322], ["H", "4e", 0.4596, 0.7213, 0.3721], ["H", "4e", 0.459, 0.1512, 0.6204], ["C", "4e", 0.0207, 0.6393, 0.5917], ["C", "4e", 0.0447, 0.0811, 0.8035], ["C", "4e", 0.0522, 0.1606, 0.0534], ["C", "4e", 0.1883, 0.0433, 0.8541], ["C", "4e", 0.1946, 0.123, 0.0961], ["C", "4e", 0.2623, 0.0642, 0.9983], ["O", "4e", 0.0266, 0.5627, 0.8327], ["O", "4e", 0.1952, 0.6344, 0.1672], ["O", "4e", 0.2971, 0.061, 0.6203], ["O", "4e", 0.4194, 0.5667, 0.3236], ["O", "4e", 0.4675, 0.6967, 0.916], ["S", "4e", 0.2819, 0.5299, 0.234], ["Br", "4e", 0.297, 0.1512, 0.2929]], "relaxed_in": "r²SCAN+rVV10", "starting_structure": "a measured one from the Crystallography Open Database"}, "values": {"filled_shells": {"Ag 4d": {"electrons_per_atom": 9.9, "centre_eV": -2.39, "lower_mark_eV": -3.9, "upper_mark_eV": -1.2}, "H 1s": {"electrons_per_atom": 0.5, "centre_eV": -7.18, "lower_mark_eV": -10.1, "upper_mark_eV": -4.3}, "C 2p": {"electrons_per_atom": 2.6, "centre_eV": -5.53, "lower_mark_eV": -9.5, "upper_mark_eV": -1.5}, "O 2p": {"electrons_per_atom": 4.9, "centre_eV": -4.6, "lower_mark_eV": -8.3, "upper_mark_eV": -1.7}, "S 3p": {"electrons_per_atom": 1.3, "centre_eV": -7.5, "lower_mark_eV": -8.8, "upper_mark_eV": -4.9}, "Br 4p": {"electrons_per_atom": 4.9, "centre_eV": -3.57, "lower_mark_eV": -6.5, "upper_mark_eV": -1.3}}, "shares_within_0.3_eV_of_the_valence_band_top_percent": {"C 2p": 46, "O 2p": 22, "Ag 4d": 15, "Br 4p": 14, "the rest": 2}, "shares_within_0.3_eV_of_the_conduction_band_bottom_percent": {"C 2p": 75, "O 2p": 5, "S 3p": 2, "Ag 4d": 2, "H 1s": 1, "the rest": 15}, "shares_of_the_highest_filled_state_percent": {"C 2p": 47, "O 2p": 22, "Br 4p": 15, "Ag 4d": 14, "the rest": 1}, "shares_of_the_lowest_empty_state_percent": {"C 2p": 78, "O 2p": 4, "S 3p": 2, "Ag 4d": 2, "H 1s": 1, "the rest": 12}}, "ground_state": {"method": "r²SCAN+rVV10", "program": "our DFT code", "energy_above_hull_meV_per_atom": 287, "magnetic_order": "none"}, "notes_on_the_results": {"notes": ["What a shell has below the lowest energy that is counted, as in the 2s bands of N, O and F, is left out, so its count can be short. That limit may run through a band here, so the marks and centres of H 1s may depend on it.", "The remaining notes are on the crystal's structure and ground state.", "Its volume ends 7% smaller than in the measured structure from which it began. The calculation leaves out thermal and zero-point expansion."]}, "run_times": {"this_property": ["Our DFT code, r²SCAN+rVV10 single point with density of states (80 atoms, 3×3×3 k-mesh, 180-point k-mesh for the density of states): 3.0 min on 16 vCPUs (AMD EPYC)."]}}